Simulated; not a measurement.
{"reaction": "BiCl2(NiPr2) → BiCl2 + NiPr2", "what": "Loss of NiPr2 from dichloro(diisopropylamido)bismuth as a radical, in the gas", "ligands": {"NiPr2": "diisopropylamido"}, "about": "Each species is calculated as one uncharged molecule in vacuum, in its lowest form found, whatever its form in a real solid, liquid or vapour. Molecules are chosen to fill series, and some have never been made.", "series": ["Loss of NiPr2 from MCl2(NiPr2) as a radical, in the gas", "Loss of X from BiCl2X as a radical, in the gas", "Loss of NiPr2 from Bi(NiPr2)Z2 as a radical, in the gas"], "method": {"program": "The DFT code, in Gaussian basis sets, with all electrons and scalar relativity (X2C).", "structures": "Shapes, conformers and spins were searched with the learned potential OrbMol-v2. The lowest few of each spin were then relaxed in PBE0-D3(BJ), which also gave the harmonic vibrations. That used x2c-TZVPPall on C and H, and the energies' basis on other atoms.", "energies": "Single points on those structures, each with a search for lower electronic states, in x2c-TZVPPall (quadruple zeta from K on) with added diffuse functions, and with no counterpoise correction. Open shells are unrestricted, and so is a singlet where that lowers it. Each species has the spin that is lowest in ωB97M-V, which is the main method. ωB97M(2) is a double hybrid.", "CCSD(T)": "On restricted Hartree–Fock orbitals, in x2c-TZVPPall, plus MP2's change on going to x2c-QZVPPall with added diffuse functions. Hf to Hg instead have cc-pwCVTZ-PP and cc-pwCVQZ-PP, with core potentials. The valence is correlated, with any shells just under it, and the rest is frozen. It isn't extrapolated to a complete basis.", "thermal_terms": "An ideal gas at 1 bar, of rigid rotors with PBE0-D3(BJ)'s unscaled harmonic vibrations. The entropy of modes under about 100 cm⁻¹ is damped by Grimme's formula. Only one conformer counts, so entropies and free energies of floppy molecules are rough. All the methods share these terms, and the spin–orbit shift.", "charges_and_bond_orders": "Intrinsic charges and spin populations come from the DFT code's own form of intrinsic atomic orbitals, and bond orders are Wiberg–Mayer indices in similar orbitals.", "spin_orbit_coupling": "Its shift is that of self-consistent two-component PBE0, in a triple-zeta basis with spin–orbit core potentials on heavy atoms. A light degenerate radical has its first-order lowering instead, and a free F, Cl or Br atom has its hydride's shift plus that lowering (an atom's from the DFT code's built-in PBE atom)."}, "check_against_measurements": "This reaction counts as unchecked, as the check had too few cases like it. On 36 measured main-group bond enthalpies (nearly all to H, halogens or alkyls, and none of them to Ga or In), ωB97M-V is off by a mean of 10 kJ/mol (3.1%), and passes the marks that were set beforehand.", "check_of_the_search": "Of 139 random reactions that were searched again, with 2.5 times the effort and other random starts, 0 of 263 species and 2 of 32 saddles came out over 4 kJ/mol lower. The largest fall in a barrier was 41 kJ/mol (13%). The reaction enthalpies moved by a mean of 0.1 kJ/mol (0.04%). That leaves out 1 whose repeat hadn't ended.", "products_less_reactants": {"enthalpy_at_298_K_kJ_per_mol": {"ωB97M-V": 179.8, "PBE0-D3(BJ)": 175.5, "r²SCAN-D4": 163.5, "ωB97M(2)": 193.7, "CCSD(T)": 191.3}, "agreement": "The 5 values agree on its sign. They span 30 kJ/mol, or 17% of ωB97M-V's.", "its_parts_kJ_per_mol": {"ωB97M-V electronic energy": 206.9, "spin–orbit shift": -18.4, "PBE0-D3(BJ) zero-point energy": -8.4, "heating to 298 K": -0.3}, "PBE0-D3(BJ)_entropy_at_298_K_J_per_mol_K": 191, "ωB97M-V_Gibbs_energy_at_1_bar_kJ_per_mol": {"298 K": 123, "500 K": 82, "700 K": 42}, "D3(BJ)_dispersion's_part_of_PBE0's_value_kJ_per_mol": 28.1}, "the_broken_bond_in_PBE0-D3(BJ)": {"ligand": "NiPr2", "distances_Å": {"Bi–N": 2.087}, "bond_order": 0.94, "relaxed_force_constant_N_per_m": 245, "ligand's_intrinsic_charge_e": -0.27, "ligand's_Bader_charge_e": -0.4, "electronic_energy_to_part_the_unrelaxed_fragments_kJ_per_mol": 224, "their_relaxation_afterwards_kJ_per_mol": {"the rest": -2, "the ligand": -21}}, "ceilings_on_the_rate": {"method": "A rough ceiling, as no path was searched: the equilibrium constant, times the rate at which the two products would rejoin if every collision of hard spheres 5 Å across did so, and at most kT/h. A barrier to rejoining, a change of spin or the need to line up makes the real rate lower, perhaps by powers of ten. It's the forward rate alone, in the high-pressure limit, so a small molecule at a reactor's pressure can be far slower, and a surface far faster. The rates aren't checked against measurements, and an error of 10 kJ/mol changes one 8-fold at 300 °C. The methods share their entropies, whose error can be tenfold too, and isn't in the spread.", "200 °C": {"log10_of_the_rate_per_s": {"ωB97M-V": 0.0, "PBE0-D3(BJ)": 0.4, "r²SCAN-D4": 1.8, "ωB97M(2)": -1.6, "CCSD(T)": -1.3}, "spread_across_methods_in_powers_of_ten": 3.3, "in_ωB97M-V": {"set_by": "the products' parting", "ΔH_kJ_per_mol": 178, "log10_of_the_prefactor_of_exp(−ΔH/RT)_per_s": 19.6}}, "300 °C": {"log10_of_the_rate_per_s": {"ωB97M-V": 3.4, "PBE0-D3(BJ)": 3.8, "r²SCAN-D4": 4.9, "ωB97M(2)": 2.2, "CCSD(T)": 2.4}, "spread_across_methods_in_powers_of_ten": 2.8, "in_ωB97M-V": {"set_by": "the products' parting", "ΔH_kJ_per_mol": 176, "log10_of_the_prefactor_of_exp(−ΔH/RT)_per_s": 19.5}}, "400 °C": {"log10_of_the_rate_per_s": {"ωB97M-V": 5.9, "PBE0-D3(BJ)": 6.2, "r²SCAN-D4": 7.1, "ωB97M(2)": 4.8, "CCSD(T)": 5.0}, "spread_across_methods_in_powers_of_ten": 2.3, "in_ωB97M-V": {"set_by": "the products' parting", "ΔH_kJ_per_mol": 175, "log10_of_the_prefactor_of_exp(−ΔH/RT)_per_s": 19.4}}}, "species": [{"species": "BiCl2(NiPr2)", "name": "dichloro(diisopropylamido)bismuth", "formula": "C6H14BiCl2N", "spin": "singlet", "starts_relaxed": {"by the learned potential": 32, "by DFT, until clearly higher": 3}, "in_PBE0-D3(BJ)": {"bonds_to_the_centre": [{"ligand": "Cl", "count": 1, "distances_Å": {"Bi–Cl": 2.443}, "bond_order": 0.81, "relaxed_force_constant_N_per_m": 177, "ligand's_intrinsic_charge_e": -0.41}, {"ligand": "Cl", "count": 1, "distances_Å": {"Bi–Cl": 2.468}, "bond_order": 0.75, "relaxed_force_constant_N_per_m": 155, "ligand's_intrinsic_charge_e": -0.44}, {"ligand": "NiPr2", "count": 1, "distances_Å": {"Bi–N": 2.087}, "bond_order": 0.94, "relaxed_force_constant_N_per_m": 245, "ligand's_intrinsic_charge_e": -0.27}], "angles_degrees": {"Cl–Bi–Cl": [95], "Cl–Bi–N": [95, 99]}, "centre's_charge_e": {"intrinsic": 1.11, "Bader": 1.53}, "dipole_moment_D": 4.41, "highest_filled_level_eV": -6.51, "orbital_gap_eV": 4.81, "zero_point_energy_kJ_per_mol": 515.6, "entropy_at_298_K_J_per_mol_K": 517, "strongest_harmonic_infrared_bands_[cm⁻¹,km/mol]": [[302, 59], [1221, 72], [3105, 73], [3122, 54], [3139, 46]], "atoms_Å": "Bi 0.000 0.000 0.000; Cl -0.868 2.228 -0.499; Cl -0.642 0.067 2.382; C 3.219 2.746 0.091; C 2.319 1.840 0.921; C 2.909 1.569 2.300; N 1.982 0.626 0.181; C 3.031 -0.365 -0.037; C 3.062 -0.812 -1.493; C 2.935 -1.566 0.899; H 3.410 3.681 0.621; H 2.746 2.978 -0.863; H 4.187 2.279 -0.108; H 1.378 2.377 1.070; H 3.871 1.055 2.233; H 3.079 2.512 2.824; H 2.229 0.964 2.899; H 3.981 0.139 0.168; H 3.167 0.046 -2.156; H 3.885 -1.506 -1.677; H 2.138 -1.335 -1.764; H 2.889 -1.252 1.941; H 2.033 -2.153 0.689; H 3.787 -2.237 0.772"}}, {"species": "BiCl2", "name": "bismuth dichloride", "formula": "BiCl2", "spin": "doublet", "⟨S²⟩_in_ωB97M-V": 0.753, "starts_relaxed": {"by the learned potential": 8, "by DFT, until clearly higher": 3}, "in_PBE0-D3(BJ)": {"bonds_to_the_centre": [{"ligand": "Cl", "count": 2, "distances_Å": {"Bi–Cl": 2.427}, "bond_order": 0.91, "relaxed_force_constant_N_per_m": 201, "ligand's_intrinsic_charge_e": -0.38}], "angles_degrees": {"Cl–Bi–Cl": [99]}, "centre's_charge_e": {"intrinsic": 0.76, "Bader": 1.06}, "centre's_intrinsic_spin_population": 0.92, "dipole_moment_D": 3.56, "highest_filled_level_eV": -6.25, "orbital_gap_eV": 2.89, "zero_point_energy_kJ_per_mol": 4.7, "entropy_at_298_K_J_per_mol_K": 319, "strongest_harmonic_infrared_bands_[cm⁻¹,km/mol]": [[106, 2], [327, 71], [347, 27]], "atoms_Å": "Bi 0.000 0.000 0.000; Cl 1.203 -1.969 0.754; Cl -2.207 -0.580 0.827"}}, {"species": "NiPr2", "name": "diisopropylaminyl radical", "formula": "C6H14N", "smiles": "CC(C)[N]C(C)C", "spin": "doublet", "⟨S²⟩_in_ωB97M-V": 0.754}], "run_times": ["search over shapes, conformers and spins, with the learned potential OrbMol-v2, 3 runs (3 to 24 atoms): 9 to 198 s each on 4 vCPUs (AMD EPYC).", "PBE0-D3(BJ) relaxations and vibrations, in the DFT code (24 atoms): 414 s on 16 vCPUs (AMD EPYC).", "single points in four functionals, with PBE0's charges and bond orders, in the DFT code (24 atoms): 143 s on 16 vCPUs (AMD EPYC).", "PBE0-D3(BJ) relaxations and vibrations, in the DFT code (3 atoms): 240 s on 4 vCPUs (AMD EPYC).", "single points in four functionals, with PBE0's charges and bond orders, in the DFT code (3 atoms): 51 s on 4 vCPUs (AMD EPYC).", "PBE0-D3(BJ) relaxations and vibrations, in the DFT code (21 atoms): 71 s on 8 vCPUs (AMD EPYC).", "single points in four functionals, with PBE0's charges and bond orders, in the DFT code (21 atoms): 65 s on 8 vCPUs (AMD EPYC).", "PBE0 single points without and with spin–orbit coupling, in the DFT code, 2 runs (21 to 24 atoms): 27 to 93 s each on 8 vCPUs (AMD EPYC).", "CCSD(T) in a triple-zeta basis, and MP2 in a quadruple-zeta one, in the DFT code (24 atoms): 36 s on one H200.", "PBE0 single points without and with spin–orbit coupling, in the DFT code (3 atoms): 20 s on 4 vCPUs (AMD EPYC).", "CCSD(T) in a triple-zeta basis, and MP2 in a quadruple-zeta one, in the DFT code (3 atoms): 29 s on 8 vCPUs (AMD EPYC).", "CCSD(T) in a triple-zeta basis, and MP2 in a quadruple-zeta one, in the DFT code, in which at least one calculation stopped for want of memory (21 atoms): 104 s on 16 vCPUs (AMD EPYC).", "CCSD(T) in a triple-zeta basis, and MP2 in a quadruple-zeta one, in the DFT code (21 atoms): 586 s on 32 vCPUs (AMD EPYC).", "PBE0-D3(BJ) single points of the two unrelaxed fragments, in the DFT code (3 atoms): 14 s on 8 vCPUs (AMD EPYC)."]}